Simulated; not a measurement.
{"formula": "MgCdSi2P4", "space_group": "I-4", "property": "point defect", "of": {"defect": "Si on Mg's site"}, "method": {"name": "r²SCAN supercell at one k-point, searched from several starting structures in PBEsol, corrected for its size, and set against HSE06's band edges", "program": "VASP 6.6.1, with our DFT code for the band edges and the permittivity, and pydefect 0.10.1 for the correction", "known_error": "This sort of defect wasn't checked systematically, but donors' levels deeper than 0.1 eV were 0.4 eV from measured ones on average, and anion vacancies' 0.6 eV; formation energies were 0.5 eV off for Schottky and Frenkel pairs, nearly all in halides, and a like calculation of neutral oxygen vacancies was 0.8 eV off."}, "notes": ["Charges from +2 to −2 were calculated, in a supercell of 48 atoms whose images lie 10.4 Å apart. There, at one mean-value k-point, away from Γ, VASP relaxed 17 defect structures with PBEsol, and then, with r²SCAN, the best at each charge that the defect held. A relaxation stops, often at its first step in the second functional, once it is predicted to gain under 4 meV more in the first or 8 meV in the second, and that gain is counted. One that runs out of steps may have up to 50 meV left. The size correction (after Kumagai and Oba) uses a static permittivity of 10.9 to 11.1 by axis.", "The remaining notes are on the crystal's structure and ground state.", "The gap in r²SCAN is typically 20 to 30% too narrow, by our tests."], "caution": "Some of these results are doubtful; see the notes after them.", "values": {"host_band_gap_eV": 2.11, "stable_charges": [2, 1, 0], "transition_levels": [{"charges": "+2/+1", "above_valence_band_eV": 1.25, "below_conduction_band_eV": 0.86}, {"charges": "+1/0", "above_valence_band_eV": 1.63, "below_conduction_band_eV": 0.48}], "formation_energy_with_fermi_level_at_valence_band_top_eV": {"+2": -1.09, "+1": 0.16, "0": 1.79, "-1": 4.29, "-2": 6.96}, "formation_energy_with_fermi_level_in_mid_gap_eV": 1.02, "growth_for_these_energies": {"favours_the_defect": "most", "chemical_potentials_from_elements_at_0_K_eV": {"Si": 0.0, "Mg": -1.4}, "in_equilibrium_with": ["solid CdSiP₂ from the Materials Project", "solid SiP from the Materials Project"]}, "opposite_growth": {"chemical_potentials_from_elements_at_0_K_eV": {"Si": -0.5, "Mg": -1.25}, "in_equilibrium_with": ["solid CdSiP₂ from the Materials Project", "solid Mg₃P₂ from the Materials Project", "solid MgP₄ from the Materials Project"], "adds_to_formation_energy_eV": 0.65}, "unpaired_electrons": {"+2": 0, "+1": 1, "0": 0}, "capture_of_a_carrier": {"charge_before": 1, "captures": "hole", "zero_phonon_line_eV": 1.25, "relaxation_energy_eV": 0.35, "mean_phonon_energy_meV": 36, "huang_rhys_factor": 9.7, "classical_barrier_to_nonradiative_capture_eV": 0.59, "emission_peak_if_radiative_eV": 0.9, "emission_width_at_300_K_eV": 0.34}}, "structure": {"cell": {"a": 5.702, "c": 10.355}, "sites": [["Mg", "2a", 0, 0, 0], ["Cd", "2c", 0, 0.5, 0.25], ["Si", "2b", 0, 0, 0.5], ["Si", "2d", 0, 0.5, 0.75], ["P", "8g", 0.2056, 0.253, 0.6231]], "relaxed_in": "r²SCAN", "starting_structure": "a calculated one from the Open Quantum Materials Database"}, "ground_state": {"method": "r²SCAN", "program": "our DFT code", "energy_above_hull_meV_per_atom": 0, "magnetic_order": "none"}, "notes_on_the_results": {"notes": ["Aligned by the mean electrostatic potential, HSE06's valence-band top lies 0.30 eV below r²SCAN's, and its conduction-band bottom 0.08 eV above r²SCAN's, whose gap is 1.73 eV with the supercell's settings. Unless it is said below, a deep level stays put while those edges move, so its depth changes by that edge's shift.", "No negative state was found to be stable in the gap (though the crossing (0/−1) lies only 0.39 eV inside the conduction band).", "At a charge of +2, it has 4 P at 2.35 Å, where Mg had 4 P at 2.54 Å. At a charge of +1, with one unpaired electron and 62% of the atoms' spin on one Si and two P, it has 4 P at 2.37 Å, where Mg had 4 P at 2.54 Å. At a charge of 0, it has 4 P at 2.38 to 2.43 Å, where Mg had 4 P at 2.54 Å, and lies 0.3 Å off the site.", "At a charge of +1 the defect can capture a hole from the valence-band top, which frees 1.25 eV. The atoms then move, by 2.6 amu^½ Å in mass-weighted distance, and give 0.35 eV to phonons, so the emission peaks at 0.90 eV. Of that relaxation, 0.05 eV is the correction for the cell's size, mostly for the ions' polarisation beyond it. The motion and its forces are only those within the cell. By the forces that set off that motion, the phonons' mean energy is 36 meV, and so the Huang–Rhys factor is 9.7. That makes the band 0.26 eV wide at half its height in the cold, and 0.34 eV at 300 K. The two states' parabolas cross 0.59 eV up, which is the classical barrier to capture without light. Any error in HSE06's gap passes into these energies. Stiff modes rule the phonons' mean energy, so the Huang–Rhys factor is a lower bound. In our tests in GaN, this method's emission peaks were 0.15 to 0.9 eV too low.", "With the Fermi level less than 0.55 eV above the valence-band top its energy is below zero, so it would form until it had pushed the Fermi level back.", "At a charge of −1 and −2, where it isn't stable, the last carriers may be the band's own, which only so small a cell holds near the defect. Only the nearest neighbours are listed, so longer bonds may be left out."]}, "run_times": {"this_property": ["Our DFT code, r²SCAN single point (8 atoms, 4×4×4 k-mesh): 4 s on 4 vCPUs (AMD EPYC 9R05).", "Our DFT code, HSE06 single point with band energies (8 atoms, 4×4×4 k-mesh, bands at 2 k-points): 31 s on 16 vCPUs (AMD EPYC).", "Our DFT code, r²SCAN single point with band energies (8 atoms, 5×5×5 k-mesh, bands at 4 k-points): 8 s on 4 vCPUs (Intel Xeon 6975P-C).", "Our DFT code, r²SCAN DFPT Γ-point phonons, permittivity and Born charges with their ground state (8 atoms, 5×5×5 k-mesh, further k-points of its own for the field's response): 2.2 min on 4 vCPUs (Intel Xeon Platinum 8488C).", "pydefect, finite-size charge corrections, 18 runs: 2 to 3 s each on 4 vCPUs, summing to 39 s.", "Its runs, timed or not, include those on the perfect crystal, and any on an element, but not those behind its hull of competing phases."]}}